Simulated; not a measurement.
{"formula": "AgBS2", "space_group": "R3c", "property": "large polarons", "method": {"name": "r²SCAN, by Fröhlich's model and Feynman's solution of it, from the band masses, the Born charges and the vibrations at Γ", "program": "dft", "known_error": "In our tests on six simple semiconductors and halides, the electrons' coupling lay within 20% of the value that follows from measurements in five (listed by Devreese, arXiv:cond-mat/0004497) and was half of it in CuCl (whose measured phonon we took from memory), and holes, edges of d or f bands and compounds of Pb, Bi or Po weren't tested."}, "notes": ["Masses are in electron masses, at the polar phonons' energy from each band edge, and α is the Fröhlich coupling. The model leaves out short-range forces, which can trap a carrier whatever its α.", "Here k is in the reciprocal vectors of the cell that is given.", "The remaining notes are on the crystal's structure and ground state.", "r²SCAN puts Cu's and Ag's filled d levels too high, so such a compound's gap is typically 0.6 to 1.1 eV too narrow, and can close."], "caution": "Some of these results are doubtful; see the notes after them.", "structure": {"cell": {"a": 15.517, "c": 7.322}, "sites": [["Ag", "18b", 0.0131, 0.4686, 0], ["B", "18b", 0.021, 0.1208, 0.6265], ["S", "18b", 0.0429, 0.2461, 0.6417], ["S", "18b", 0.131, 0.0229, 0.1217]], "relaxed_in": "r²SCAN", "starting_structure": "a guess, made by putting other elements into another crystal's structure, and relaxing or resizing it with learned potentials"}, "values": {"electron_frohlich_coupling": null, "electron_polaron_binding_meV": null, "electron_polaron_mass_m_e": null, "hole_frohlich_coupling": null, "hole_polaron_binding_meV": null, "hole_polaron_mass_m_e": null, "mean_longitudinal_polar_phonon_meV": null}, "ground_state": {"method": "r²SCAN", "program": "dft", "energy_above_hull_meV_per_atom": 0, "magnetic_order": "none"}, "notes_on_the_results": {"notes": ["A polar vibration is so soft that the coupling depends on small errors in the forces. The lowest polar one lies at 31 cm⁻¹, and its kinetic energy is 82% Ag and 17% S. Adding (2.5 meV)² to the square of each vibration's energy changes the coupling by more than our limit of 8%.", "ε∞ is 5.10 and ε₀ is 6.58, and 1/ε∞ − 1/ε₀, as a mean over directions, is 0.0441. The longitudinal polar modes that screen most lie between 8 and 109 meV. One mean stands for them only roughly. Of all this, only ε∞ counts as a value.", "Electrons, at a point near k = (0, 0.32, 0.26): the conductivity mass is 1.2, and α uses ⟨√m⟩² = 1.2. Summed over the polar modes, α is 1.29, and with a mean phonon of 24 meV the length √(ħ/2mω) is 11.5 Å. The polaron is bound by 31.9 meV, and its mass is 1.5. None of these numbers for the electrons counts as a value, since they rest on that soft vibration.", "Holes, at Γ: the conductivity mass is 4.8, and α uses ⟨√m⟩² = 4.9. Summed over the polar modes, α is 2.65, and with a mean phonon of 24 meV the length √(ħ/2mω) is 5.7 Å. The polaron is bound by 65.6 meV, and its mass is 8.2. So heavy a carrier, with so short a length, may really be a small polaron, which this model doesn't describe. None of these numbers for the holes counts as a value, since they rest on that soft vibration.", "The remaining notes are on the crystal's structure and ground state.", "Only estimates put some other structures of this formula higher, so one may still be lower. They rest partly on stored DFT results in the DFT code's r²SCAN+rVV10, shifted by a fit to the scale of the DFT code's r²SCAN, and partly on a structure that a learned potential relaxed, and DFT didn't."]}, "run_times": {"this_property": ["r²SCAN DFPT Γ-point phonons, permittivity and Born charges with their ground state (24 atoms, 32 k-points, further k-points of its own for the field's response): 95 s on 16 vCPUs (AMD EPYC).", "r²SCAN single point with band energies, 2 runs (24 atoms, 28 k-points): 22 s (bands at 56 k-points) and 62 s (bands at 203 k-points) on 16 vCPUs (AMD EPYC).", "r²SCAN single point with band energies (24 atoms, 28 k-points, bands at 1 k-point): 18 s on 4 vCPUs (AMD EPYC).", "Together these used 49 vCPU-minutes."]}}